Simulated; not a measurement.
{"formula": "Sc4MgHf2", "space_group": "R-3m", "property": "magnetic ground state among collinear orders", "method": {"name": "r²SCAN", "program": "dft", "known_error": "On metals with no moment on V to Ni or in an f shell in our tests, it told rightly whether a magnet has a net moment or is an antiferromagnet in 4 of 7, gave moments to 7 of 18 that have no magnetic order, and made weak magnets' moments several times too large. Its competing phases and elements may have used any of our builds. Put on one zero, their energies agreed within 0.13 meV per atom in nine of ten, but about one magnetic run in fifty ended in another state."}, "notes": ["The moments are spins alone, and a site's is that within a sphere whose radius is about 0.4 of its atom's shortest bond.", "A label such as Sc1 counts that element's sites, in the structure's order.", "The values with spin–orbit coupling rest on a further run, with no atom moved and the spins started along c. All the others leave it out.", "r²SCAN can give a metal moments that are too large, or that the real one lacks, and can choose the wrong order."], "caution": "Some of these results are doubtful; see the notes after them.", "structure": {"cell": {"a": 3.242, "c": 54.966}, "sites": [["Sc", "6c", 0, 0, 0.0971], ["Sc", "6c", 0, 0, 0.382], ["Mg", "3a", 0, 0, 0], ["Hf", "6c", 0, 0, 0.1888]], "relaxed_in": "r²SCAN", "starting_structure": "a calculated one from the Alexandria database"}, "values": {"magnetic_order": "antiferromagnetic", "kind_of_order_is_decided_in_this_method": false, "net_moment_μB_per_formula_unit": 0.0, "site_moments_μB": {"Sc1": [0.14, -0.14], "Sc2": [0.47, -0.47], "Hf": [0.03, -0.03]}, "with_spin_orbit": {"sizes_of_spin_moments_μB": {"Sc": {"from": 0.14, "to": 0.48}}}, "without_it_on_the_same_k_points": {"sizes_of_spin_moments_μB": {"Sc": {"from": 0.13, "to": 0.48}}}, "list_of_orders": [{"order": "the ground state's order (spins opposed in none of the Sc2–Sc2 pairs at 3.24 Å and all at 5.67 Å)", "energy_meV_per_magnetic_atom": -2.6}, {"order": "parallel spins", "energy_meV_per_magnetic_atom": 0}, {"order": "spins opposed in none of the Sc2–Sc2 pairs at 3.24 Å, all at 5.67 Å and all of the Sc1–Sc1 pairs at 7.87 Å", "energy_meV_per_magnetic_atom": 2.4}]}, "ground_state": {"method": "r²SCAN", "program": "dft", "energy_above_hull_meV_per_atom": 43}, "notes_on_the_results": {"notes": ["By their coarse meshes of k-points, the list's energies can be several meV off.", "The magnetic order is undecided, since the lowest states are too close to rank with confidence. One of them has a net moment of 1.8 μB per formula unit, and the values are for another. Spins are parallel out to 5.62 Å, and opposed in all of the Sc2–Sc2 pairs at 5.67 Å and in none at 6.48 Å. The spins form (001) layers 5.3 to 13.0 Å apart, two up and two down.", "This is the lowest state found from 12 collinear starts. The list's distances and energies, per magnetic atom, are from rougher runs with fewer k-points, on the structure relaxed from parallel spins. With the full k-points, and relaxed only where that promised a gain, this state lies 2.2 meV per magnetic atom below parallel spins. Relaxing this order promised next to no gain, so its structure is the one to which the parallel start relaxed. The list leaves out further states, from +6.5 up. The atoms that count as magnetic here are half of the Sc."]}}